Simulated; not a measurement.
{"formula": "K3Ba3IrO8", "space_group": "R-3m", "property": "relaxed structure and formation energy", "method": {"name": "r²SCAN", "program": "dft", "known_error": "On oxides and halides in our tests, it missed measured formation enthalpies by 0.07 eV per atom and volumes by 1% on average. Its competing phases and elements may have used any of our builds. Put on one zero, their energies agreed within 0.13 meV per atom in nine of ten, but about one magnetic run in fifty ended in another state."}, "notes": ["A learned potential took the relaxation's first steps, and DFT finished it. No distortion of lower symmetry was looked for, except any that an order of spins or orbitals brings, so the crystal may be unstable against one.", "The values with spin–orbit coupling rest on a further run, with no atom moved and the spins started along c. All the others leave it out.", "The hull is built from a list of measured and predicted phases of these elements, in the same method. Most of those were relaxed by a learned potential and then loosely by DFT, which in a few left the potential's cell as it was.", "In our tests the cohesive energies of 22 transition metals missed by 0.4 eV per atom on average, and a compound carries its elements' errors in proportion.", "The states at the Fermi level are averaged over about 0.1 eV.", "A label such as O1 counts that element's sites, in the structure's order.", "The formation energy is relative to bcc K, bcc Ba, fcc Ir and O₂ molecules.", "Our list of phases has no other structure of this formula, so none was compared.", "Without a U, r²SCAN can turn an insulating oxide or halide with moments into a metal.", "The magnetic orders were compared without spin–orbit coupling, which is strong on Ir, and can change which is lowest.", "r²SCAN can give a metal moments that are too large, or that the real one lacks, and can choose the wrong order."], "caution": "Some of these results are doubtful; see the notes after them.", "structure": {"cell": {"a": 7.487, "c": 18.578}, "sites": [["K", "9d", 0.5, 0, 0.5], ["Ba", "9e", 0.5, 0, 0], ["Ir", "3a", 0, 0, 0], ["O", "6c", 0, 0, 0.2602], ["O", "18h", 0.1231, 0.8769, 0.0588]], "relaxed_in": "r²SCAN", "before_relaxation": {"source": "a calculated one from the Alexandria database", "space_group": "R-3m", "cell": {"a": 7.582, "c": 18.934}, "sites": [["K", "9d", 0.5, 0, 0.5], ["Ba", "9e", 0.5, 0, 0], ["Ir", "3a", 0, 0, 0], ["O", "6c", 0, 0, 0.26], ["O", "18h", 0.1236, 0.8764, 0.0586]]}}, "values": {"formation_energy_eV_per_atom": -1.856, "energy_above_hull_meV_per_atom": 72, "cohesive_energy_eV_per_atom": 4.42, "band_gap_eV": 0.0, "states_at_fermi_level_per_eV_per_atom": 0.64, "unenhanced_sommerfeld_coefficient_mJ_per_K2_per_mol_of_atoms": 1.51, "density_g_per_cm3": 4.69, "volume_Å3_per_atom": 20.04, "magnetic_order": "ferromagnetic", "kind_of_order_is_decided_in_this_method": true, "net_moment_μB_per_formula_unit": 2.0, "formation_energy_with_spin_orbit_eV_per_atom": -1.865, "band_gap_with_spin_orbit_eV": 0.0, "states_at_fermi_level_with_spin_orbit_per_eV_per_atom": 0.57, "dimensions_of_bonding": 3, "is_polar": false, "nearest_neighbours_Å": {"Ir–O": 1.93, "Ba–O": 2.55, "K–O": 2.77}, "neighbours": {"K": "6 O (2 at 2.77 and 4 at 2.79 Å)", "Ba": "6 O (2 at 2.55 and 4 at 2.72 Å)", "Ir": "6 O at 1.93 Å [IrO₆ octahedron]", "O1": "3 Ba at 2.55 Å and 3 K at 2.77 Å", "O2": "1 Ir at 1.93 Å, 2 Ba at 2.72 Å and 2 K at 2.79 Å"}, "shortest_distances_of_other_pairs_Å": {"K–K": 3.74, "Ba–Ba": 3.74, "Ba–Ir": 3.74, "K–Ba": 3.78, "K–Ir": 3.78}, "lowest_mixture_of_other_formulas": [{"formula": "KBa3IrO6", "space_group": "R-3c", "share_of_atoms": 0.733, "formation_energy_eV_per_atom": -2.2, "structure_is_by_analogy": true}, {"formula": "K2O2", "space_group": "Cmce", "share_of_atoms": 0.267, "formation_energy_eV_per_atom": -1.18, "structure_is_from": "the Materials Project"}], "energy_above_that_mixture_meV_per_atom": 72}, "notes_on_the_results": {"notes": ["Through its 6 O, Ba shares edges with 4 Ba and 2 Ir. Through its 6 O, Ir shares edges with 6 Ba. That count leaves out K.", "The Ir ions lie on a symmetry axis and, by a rough count from the net moment, may have their d level partly filled. Uniform strains that split it led to no clearly lower state, but no run started from a Jahn–Teller distortion that alternates from ion to ion. So r²SCAN could have missed a gap that needs such a distortion, or an order of the orbitals or charges.", "Its Fermi level lies about 0.1 eV below a gap of about 0.5 eV, with 1 hole between them for every 15 atoms."]}, "run_times": {"relaxation_and_ground_state": ["The learned potential PET-MAD, first guess at the structure, which DFT may not use (15 atoms): 11 s on 4 vCPUs (Intel Xeon).", "r²SCAN single point, 6 runs (15 atoms): from 10 s (4×4×4 k-mesh, light settings) to 22 s (50 k-points, spin-polarised, light settings) on 4 vCPUs (Intel Xeon), summing to 1.9 min.", "r²SCAN single point, 8 runs (spin-polarised): from 12 s (15 atoms, 8×8×8 k-mesh) to 4.8 min (60 atoms, 128 k-points) on 16 vCPUs, summing to 8.2 min.", "r²SCAN relaxation, 2 runs (spin-polarised, 6 steps): 20 s (15 atoms, 5×5×5 k-mesh) and 3.6 min (60 atoms, 36 k-points) on 16 vCPUs (Intel Xeon).", "r²SCAN single point with band energies, 2 runs (15 atoms, 8×8×8 k-mesh, spin-polarised): 25 s (bands at 3 k-points) and 1.7 min (bands at 101 k-points) on 16 vCPUs (Intel Xeon).", "r²SCAN single point with density of states (15 atoms, 4×4×4 k-mesh, 8×8×8 k-mesh for the density of states, spin-polarised): 38 s on 16 vCPUs (Intel Xeon).", "r²SCAN+SOC single point with density of states (15 atoms, 4×4×4 k-mesh, 8×8×8 k-mesh for the density of states): 22 s on 16 vCPUs (AMD EPYC).", "Together these used 4.2 vCPU-hours."]}}